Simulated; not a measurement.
{"formula": "NaCl", "space_group": "Fm-3m", "property": "an insulator's onset of absorption, refractive index and limiting solar efficiency", "method": {"name": "an absorption spectrum, starting from the crystal as relaxed in r²SCAN", "program": "dft", "settings": {"gap": "own", "wavelength": 589, "thickness": 500}, "run_in": "r²SCAN", "by_quantity": ["optical gap: r²SCAN with independent particles and r²SCAN's gap, where absorption reaches 1 per μm", "birefringence: r²SCAN with independent particles and r²SCAN's gap, at 589 nm; in size", "birefringence: r²SCAN with independent particles and r²SCAN's gap, at long wavelengths; in size", "electronic permittivity: r²SCAN with independent particles and r²SCAN's gap", "refractive index: r²SCAN with independent particles and r²SCAN's gap, at 589 nm", "refractive index: r²SCAN with independent particles and r²SCAN's gap, at long wavelengths"], "in_general": "Direct transitions are summed as independent particles, usually on r²SCAN's bands, and all are moved by one shift, to the chosen method's least direct gap. Excitons, local fields, phonons and spin–orbit coupling are left out. Abbe numbers are typically a quarter too high, and absorption near the edge is often only half the measured. The DFT code gives the shifted dielectric function and the gap's transitions, from few k-points, since it interpolates by k·p theory. Our own scripts work out the absorption, indices, Kane energy and a film's limiting efficiency under NREL's ASTM G173 spectrum."}, "structure": {"cell": {"a": 5.606}, "sites": [["Na", "4a", 0, 0, 0], ["Cl", "4b", 0.5, 0.5, 0.5]], "relaxed_in": "r²SCAN", "starting_structure": "a measured one from the Crystallography Open Database"}, "values": {"photon_energy_at_which_absorption_reaches_1_per_μm_in_eV": 5.98, "height_of_the_onset_of_absorption_above_the_band_gap_in_eV": 0.01, "Kane_energy_of_the_transition_across_the_least_direct_gap_in_eV": 9.37, "spread_of_the_onset_of_absorption_between_polarisations_in_eV": 0, "absorption_coefficient_at_589_nm_in_per_μm": 0, "limiting_solar_efficiency_of_a_film_500_nm_thick_in_%": 0, "refractive_index_at_589_nm": 1.63, "refractive_index_at_589_nm_if_that_lies_below_the_direct_gap": 1.63, "long-wave_refractive_index_by_independent_particles": 1.61, "electronic_permittivity_by_independent_particles": 2.59, "birefringence_at_589_nm": 0, "birefringence_at_589_nm_if_that_lies_below_the_direct_gap": 0, "long-wave_birefringence_by_independent_particles": 0, "Abbe_number": 43.1}, "notes_on_the_results": {"notes": ["Optical spectrum by independent particles, in the DFT code with r²SCAN, without excitons, local fields, phonons or spin–orbit coupling. The least direct gap is the same as in r²SCAN, 5.97 eV. That is also its band gap.", "The transition across r²SCAN's least direct gap, at Γ, is allowed: its Kane energy 2|p|²/m is 9.37 eV, as a mean over polarisations. That is summed over the 3 transitions within about 0.03 eV of the lowest.", "Averaged over polarisations, absorption reaches 1 per μm (10⁴ cm⁻¹) at 5.98 eV, which is 0.01 eV above the band gap of 5.97 eV, and 10 per μm at 6.71 eV. At 589 nm (2.10 eV) there is none.", "Up to 13 eV, the mean ε₂ has peaks of 5.6 at 9.4 eV and 5.2 at 11.5 eV.", "With the ions held, the mean permittivity is 2.59 in the static limit, for a long-wave index of 1.61. At 589 nm the refractive index is 1.63. The index rises by 0.0146 from 656 to 486 nm, for an Abbe number of 43.1.", "So wide a gap takes little sunlight: a film 500 nm thick would have a limiting efficiency of 0.0%."]}, "run_times": {"this_calculation": ["r²SCAN single point with independent-particle optics, 2 runs (2 atoms, 7×7×7 k-mesh): 2 s (10 empty bands) and 2 s (1 k-point for the optics, 7 empty bands) on 4 vCPUs (Intel Xeon)."]}}